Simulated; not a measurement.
{"formula": "Zr5Ru4Ag", "space_group": "P4/mmm", "property": "plasma frequency and Fermi velocity", "method": {"name": "r²SCAN", "program": "The DFT code and BoltzTraP2 26.3.1", "known_error": "In our tests on 28 metals, its plasma frequencies missed the measured ones by 13% in the median and were mostly too high, most of all in the magnets Fe and FeSn, at 1.7 and 2.6 times the measured."}, "notes": ["BoltzTraP2 interpolated the bands from 1936 irreducible k-points. The sums over the Fermi surface are at 300 K, without spin–orbit coupling. The plasma frequency is Drude's, unscreened. All electrons are taken to have one mean free path λ, which isn't calculated. Correlations that make electrons heavier are left out."], "values": {"plasma_frequency_eV": 3.83, "rms_fermi_velocity_1e5_m_per_s": 4.98, "resistivity_times_mean_free_path_1e-16_ohm_m2": 18.2, "lowest_plasma_frequency_eV": 2.41, "highest_plasma_frequency_eV": 4.36, "resistivity_times_mean_free_path_along_best_axis_1e-16_ohm_m2": 13.9, "resistivity_times_mean_free_path_along_worst_axis_1e-16_ohm_m2": 46.7}, "structure": {"cell": {"a": 3.247, "c": 16.979}, "sites": [["Zr", "1a", 0, 0, 0], ["Zr", "2g", 0, 0, 0.1931], ["Zr", "2g", 0, 0, 0.3862], ["Ru", "2h", 0.5, 0.5, 0.0963], ["Ru", "2h", 0.5, 0.5, 0.2902], ["Ag", "1d", 0.5, 0.5, 0.5]], "relaxed_in": "r²SCAN", "starting_structure": "a calculated one from the Alexandria database"}, "ground_state": {"method": "r²SCAN", "program": "dft", "energy_above_hull_meV_per_atom": 36, "magnetic_order": "none"}, "notes_on_the_results": {"notes": ["The plasma frequency is 4.36 eV in the ab plane and 2.41 along c, with a root mean square of 3.83. On their own k-mesh, these sums have 0.40 states per eV and atom at the Fermi level.", "The resistivity times λ is 13.9 × 10⁻¹⁶ Ω m² in the ab plane and 46.7 along c, with a harmonic mean of 18.2."]}, "run_times": {"this_property": ["r²SCAN single point with band energies (10 atoms, 288 k-points, bands at 56 k-points): 19 s on 4 vCPUs (AMD EPYC).", "r²SCAN single point with band energies, 9 runs (10 atoms, 288 k-points): from 11 s (bands at 128 k-points) to 27 s (bands at 968 k-points) on 16 vCPUs (AMD EPYC), summing to 3.1 min.", "BoltzTraP2, band interpolation and Boltzmann transport, 5 runs (10 atoms, 9 bands): from 5 s (56 irreducible k-points) to 28 s (1,936 irreducible k-points) on 4 vCPUs (AMD EPYC), summing to 55 s.", "Together these used 54 vCPU-minutes."]}}